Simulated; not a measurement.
{"formula": "ScRuCu4", "space_group": "F-43m", "property": "optical response and colour of a metal", "method": {"name": "r²SCAN", "program": "dft", "known_error": "In our tests on 21 metals, its reflectance near 633 nm missed the measured one by 4 percentage points in the median, but by 19 to 28 in copper, TiN and AuAl₂, and in an earlier test by 38 in VN."}, "notes": ["The spectrum is that of independent particles, without local fields or spin–orbit coupling. The free electrons' damping isn't calculated, but taken as 0.1 eV. The transitions between bands are smeared by 0.1 eV, and their lifetimes, which would smooth peaks and dips, are left out.", "A reflectance is a flat surface's at normal incidence, and the colour is that of its mirror reflection in daylight. They and ε are means over polarisations. The film is free-standing and has that mean ε, and the sunlight is AM1.5G. The sphere is far smaller than the wavelength, and a value for a range is a mean over photon energy. The dip is the lowest clear local minimum from 390 to 750 nm, and its place is only rough.", "r²SCAN puts the filled d bands of Cu too high, so any transitions from them begin too low, in a true metal by some tenths of an eV.", "The lowest plasmon is taken as the first energy at which ε₁ rises through zero with an ε₂ under 2, or under 5 if that zero is sharp. The strongest peak of energy loss can lie far higher."], "structure": {"cell": {"a": 6.81}, "sites": [["Sc", "4a", 0, 0, 0], ["Ru", "4c", 0.25, 0.25, 0.25], ["Cu", "16e", 0.6245, 0.6245, 0.6245]], "relaxed_in": "r²SCAN", "starting_structure": "a calculated one from the Alexandria database"}, "values": {"unscreened_plasma_energy_of_free_electrons_eV": 2.45, "lowest_plasmon_eV": 7.79, "interband_onset_eV": null, "reflectance_percent": {"450 nm": 65, "550 nm": 69, "633 nm": 61, "650 nm": 59}, "permittivity_at_633_nm": {"ε1": 0.85, "ε2": 32}, "dip_in_reflectance": {"wavelength_nm": 420, "reflectance_percent": 56}, "interband_ε2": {"0.5 eV": 64, "0.75 eV": 39, "1 eV": 66, "1.25 eV": 73, "1.5 eV": 49, "2 eV": 33, "3 eV": 15, "5 eV": 5.6}, "colour_CIELAB": {"L*": 85, "a*": -5, "b*": 2, "C*": 6}, "sunlight_absorbed_by_an_opaque_piece_percent": 34, "daylight_through_a_10_nm_film_percent": 13, "absorption_of_a_small_sphere_in_water_um2_per_um3": {"400 to 700 nm": 12, "700 to 1350 nm": 2.9}, "mean_interband_ε2_from_800_to_2500_nm": 58}, "ground_state": {"method": "r²SCAN", "program": "dft", "energy_above_hull_meV_per_atom": 86, "magnetic_order": "none"}, "notes_on_the_results": {"notes": ["The mean ε₁ first rises through zero at 0.22 eV, but with an ε₂ of 70 that is too damped to count as a plasmon. The lowest zero that is sharp, or has little loss, is the plasmon at 7.79 eV.", "Up to 8 eV, the mean ε₂ of the transitions between bands has local peaks of 65 at 0.5 eV, 82 at 1.2 eV and 35 at 2.1 eV. It is already over 1 at 0.3 eV, the lowest energy that is looked at, so no onset is given. A clear window, in which it stays under 1 just above the plasmon, is looked for only where the plasmon lies under 5 eV.", "Between 0.5 and 5 eV, a small sphere of it in water absorbs with its most prominent peak at 1.78 eV, where its cross-section for each volume is 7.7 μm² per μm³ and ε is −3.2 + 25i. By 5 eV that cross-section has risen further, to 95. The sphere's plasmon needs ε₁ near −3.5 and a small ε₂."]}, "run_times": {"this_property": ["r²SCAN single point with independent-particle optics (6 atoms, 9×9×9 k-mesh, 88 bands, k·p interpolation between the k-points): 48 s on 4 vCPUs (Intel Xeon)."]}}